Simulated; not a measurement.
{"formula": "ZnInGeAs3", "space_group": "Cm", "property": "point defect", "of": {"defect": "Co on Zn's site"}, "method": {"name": "r²SCAN+rVV10 supercell at one k-point, searched from several starting structures in PBEsol, corrected for its size, and set against HSE06's band edges", "program": "VASP 6.6.1, with our DFT code for the band edges and the permittivity, and pydefect 0.10.1 for the correction", "known_error": "Twenty-nine levels of Ti to Cu, nearly all in tetrahedral semiconductors, were 0.2 eV from measured ones on average, but both in gaps of over 3.5 eV were 0.8 too high; formation energies were 0.5 eV off for Schottky and Frenkel pairs, nearly all in halides, and a like calculation of neutral oxygen vacancies was 0.8 eV off; those tests had no host whose gap r²SCAN closes."}, "notes": ["Where Co has a partly filled d or f shell, its levels are less sure, since r²SCAN misplaces such a shell."], "caution": "Some of these results are doubtful; see the notes after them.", "values": {"host_band_gap_eV": 0.3, "stable_charges": [0], "transition_levels": [], "formation_energy_with_fermi_level_at_valence_band_top_eV": {"+1": 1.65, "0": 1.05, "-1": 1.67}, "formation_energy_with_fermi_level_in_mid_gap_eV": 1.05, "growth_for_these_energies": {"favours_the_defect": "most", "chemical_potentials_from_elements_at_0_K_eV": {"Co": -0.32, "Zn": -0.27}, "in_equilibrium_with": ["the phases into which the crystal would decompose, in its place", "elemental Ge", "solid ZnGeAs₂ from the Materials Project", "solid CoAs₂ from the Materials Project"]}, "unpaired_electrons": {"0": 3}}, "structure": {"cell": {"a": 13.531, "b": 4.082, "c": 5.804, "beta": 115.29}, "sites": [["Zn", "2a", 0, 0, 0], ["In", "2a", 0.3321, 0, 0.3172], ["Ge", "2a", 0.662, 0, 0.6373], ["As", "2a", 0.1545, 0, 0.8793], ["As", "2a", 0.5065, 0, 0.229], ["As", "2a", 0.8328, 0, 0.5982]], "relaxed_in": "r²SCAN+rVV10", "starting_structure": "a calculated one from the Alexandria database"}, "ground_state": {"method": "r²SCAN+rVV10", "program": "our DFT code", "energy_above_hull_meV_per_atom": 26, "magnetic_order": "none"}, "notes_on_the_results": {"notes": ["Charges from +3 to −3 were calculated, in a supercell of 48 atoms whose images lie 10.0 Å apart. There, at one mean-value k-point, away from Γ, VASP relaxed 36 defect structures with PBEsol, and then, with r²SCAN+rVV10, the best at each charge that the defect held. A relaxation stops, often at its first step in the second functional, once it is predicted to gain under 4 meV more in the first or 8 meV in the second, and that gain is counted. One that runs out of steps may have up to 50 meV left. The size correction (after Kumagai and Oba) uses a static permittivity of 14.4 to 15.1 by axis, from our DFT code's perturbation theory with r²SCAN. That functional gives this crystal next to no gap, so the permittivity is a rough one, from a coarse k-mesh that avoids the points of high symmetry.", "Aligned by the mean electrostatic potential, HSE06's valence-band top lies 0.17 eV below r²SCAN+rVV10's, and its conduction-band bottom 0.14 eV above r²SCAN+rVV10's, whose gap is 0.00 eV with the supercell's settings. Since its bands meet or nearly do, r²SCAN+rVV10's edges needn't be the same states as HSE06's, so whatever rests on them is rough. Unless it is said below, a deep level stays put while those edges move, so its depth changes by that edge's shift.", "The defect is neutral at every Fermi level, with no level in the gap. No negative state was found to be stable in the gap (though the crossing (0/−1) lies only 0.32 eV inside the conduction band).", "At a charge of 0, with three unpaired electrons and 85% of the atoms' spin on one Co, it has 4 As at 2.36 Å, where Zn had 4 As at 2.42 to 2.47 Å.", "These energies put the crystal 26 meV per atom above its competing phases of other formulas, which is within the functional's error, so it is taken as level with them, which narrows the chemical potentials' range or fixes them.", "With the Fermi level at the valence-band top, the formation energy is 3.11 eV at a charge of +3, 2.46 eV at +2, 3.05 eV at −2 and 4.55 eV at −3. By these runs those charges are never stable, and in a larger cell the defect may not keep them.", "At a charge of +1, where it isn't stable, the last carriers may be the band's own, which only so small a cell holds near the defect. Only the nearest neighbours are listed, so longer bonds may be left out.", "The remaining notes are on the crystal's structure and ground state.", "The ground state's bands, in r²SCAN+rVV10, touch or overlap only slightly, and that functional can close a real gap."]}, "run_times": {"this_property": ["Our DFT code, r²SCAN single point, 2 runs (6 atoms): 9 s (64 k-points) and 33 s (576 k-points) on 4 vCPUs.", "Our DFT code, r²SCAN single point with band energies, 2 runs (6 atoms, 320 k-points): 16 s (bands at 414 k-points) and 26 s (bands at 1,353 k-points) on 16 vCPUs (AMD EPYC).", "Our DFT code, r²SCAN single point with band energies, 2 runs (6 atoms): 9 s (135 k-points, bands at 4 k-points) and 12 s (320 k-points, bands at 15 k-points) on 4 vCPUs (AMD EPYC).", "Our DFT code, HSE06 single point with band energies, 4 runs (6 atoms, 135 k-points): from 96 s (bands at 4 k-points) to 2.7 min (bands at 6 k-points) on 16 vCPUs (AMD EPYC), summing to 9.1 min.", "Our DFT code, r²SCAN DFPT permittivity and Born charges with their ground state (6 atoms, 72 k-points): 81 s on 16 vCPUs (AMD EPYC).", "Our DFT code, r²SCAN DFPT Γ-point phonons with their ground state (6 atoms, 72 k-points): 6.0 min on 16 vCPUs (AMD EPYC).", "pydefect, finite-size charge corrections, 41 runs: 2 s each on 4 vCPUs (AMD EPYC), summing to 82 s.", "Its runs, timed or not, include those on the perfect crystal, and any on an element, but not those behind its hull of competing phases."]}}